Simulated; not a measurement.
{"formula": "Ca3Au2Ga4", "space_group": "C2/m", "property": "Bader charges", "method": {"name": "r²SCAN, with Bader's analysis of the density", "program": "our DFT code", "known_error": "In our tests on over 100 crystals, our DFT code's and VASP's mean charges of an element differed by 0.01 e in the median, and by about 0.3 e at most, in perchlorates, where our DFT code's match a calculation with all the electrons."}, "notes": ["Sites are numbered by element in the order of the structure's list, and are given only where an element's atoms differ by 0.05 e or more.", "A Bader charge is not an oxidation state: in a salt it's usually smaller, and in an alloy it also counts how the atoms share the space.", "Our own script averages the atoms' charges, and gives any maximum of the density on a bond between two like atoms of a non-metal or metalloid to those atoms.", "Electrons between the atoms, as in an electride, count as an atom's unless the density has a maximum there.", "The values leave out spin–orbit coupling."], "values": {"mean_charges_e": {"Ca": 1.39, "Au": -1.3, "Ga": -0.39}, "charges_of_unlike_sites_e": {"Ga1": -0.36, "Ga2": -0.43}, "mean_basin_volumes_Å3": {"Ca": 13.7, "Au": 30.6, "Ga": 22.8}}, "structure": {"cell": {"a": 10.825, "b": 4.45, "c": 8.651, "beta": 111.84}, "sites": [["Ca", "2a", 0, 0, 0], ["Ca", "4i", 0.3191, 0, 0.3517], ["Au", "4i", 0.4021, 0, 0.7328], ["Ga", "4i", 0.0169, 0, 0.3593], ["Ga", "4i", 0.2549, 0, 0.9202]], "relaxed_in": "r²SCAN", "starting_structure": "a calculated one from the Alexandria database"}, "ground_state": {"method": "r²SCAN", "program": "our DFT code", "energy_above_hull_meV_per_atom": 14, "magnetic_order": "none"}, "run_times": {"this_property": ["Our DFT code, r²SCAN single point with Bader charges (9 atoms, 480 k-points): 13 s on 16 vCPUs (AMD EPYC)."]}}